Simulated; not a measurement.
{"formula": "Mn9Co7", "space_group": "Pm-3m", "property": "magnetic ground state among collinear orders", "method": {"name": "r²SCAN", "program": "dft", "known_error": "On metals of V to Ni other than oxides and halides in our tests, it told rightly whether a magnet has a net moment or is an antiferromagnet in 82 of 96, made strong magnets' net moments 14% too large on average, and gave moments to 13 of 22 that have no magnetic order. Its competing phases and elements may have used one too. Put on one zero, their energies agreed within 0.13 meV per atom in nine of ten, but about one magnetic run in fifty ended in another state."}, "notes": ["The moments are spins alone, and a site's is that within a sphere whose radius is about 0.4 of its atom's shortest bond.", "A label such as Mn1 counts that element's sites, in the structure's order.", "The polarisation is averaged over about 0.1 eV.", "Moments that are too large can reverse the polarisation's sign, as they do in iron.", "r²SCAN puts the magnetic metals Cr, Fe and Co too low in energy beside many of their compounds, so one that has been made can seem unstable, most of all where that element is among its competing phases.", "In our tests r²SCAN made most magnetic metals' net moments too large, a few by over half. A weak moment can be several times too large, and even a large one may not be real.", "r²SCAN's large moments on Mn made several metals' volumes over 5% too large in our tests."], "caution": "Some of these results are doubtful; see the notes after them.", "structure": {"cell": {"a": 5.742}, "sites": [["Mn", "1a", 0, 0, 0], ["Mn", "8g", 0.2543, 0.2543, 0.2543], ["Co", "1b", 0.5, 0.5, 0.5], ["Co", "3c", 0, 0.5, 0.5], ["Co", "3d", 0.5, 0, 0]], "relaxed_in": "r²SCAN", "starting_structure": "a guess, made by putting other elements into another crystal's structure, and relaxing or resizing it with learned potentials"}, "values": {"magnetic_order": "ferrimagnetic", "kind_of_order_is_decided_in_this_method": true, "net_moment_μB_per_formula_unit": 30.22, "magnetisation_T": 1.86, "site_moments_μB": {"Mn1": -3.38, "Mn2": 3.14, "Co1": 1.64, "Co2": 1.33, "Co3": 1.27}, "spin_polarisation_at_fermi_level_percent": 84, "list_of_orders": [{"order": "the ground state's order (spins opposed in none of the Co1–Mn2 pairs at 2.43 Å, none of the Co3–Mn2 pairs at 2.51 Å and all of the Mn1–Mn2 pairs at 2.55 Å)", "energy_meV_per_magnetic_atom": -100}, {"order": "spins opposed in none of the Co1–Mn2 pairs at 2.43 Å, 1/3 of the Co3–Mn2 pairs at 2.51 Å and all of the Mn1–Mn2 pairs at 2.55 Å", "energy_meV_per_magnetic_atom": -66}, {"order": "parallel spins", "energy_meV_per_magnetic_atom": 0}]}, "ground_state": {"method": "r²SCAN", "program": "dft", "energy_above_hull_meV_per_atom": 56}, "notes_on_the_results": {"notes": ["By their coarse meshes of k-points, the list's energies can be several meV off.", "Spins are parallel out to 2.50 Å, and opposed in all of the Mn1–Mn2 pairs at 2.53 Å and in none of the Mn2–Mn2 pairs at 2.82 Å.", "This is the lowest state found from 81 collinear starts. The list's distances and energies, per Mn or Co atom, are from rougher runs with fewer k-points, on the structure relaxed from parallel spins. With the two compared states relaxed and with the full k-points, this state lies 100 meV per Mn or Co atom below parallel spins. The list leaves out further states, from +18.1 up."]}}